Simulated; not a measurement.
{"formula": "Pt3Cu2Zn4", "space_group": "C2/m", "property": "optical response and colour of a metal", "method": {"name": "r²SCAN", "program": "dft", "known_error": "In our tests on 21 metals, its reflectance near 633 nm missed the measured one by 4 percentage points in the median, but by 19 to 28 in copper, TiN and AuAl₂, and in an earlier test by 38 in VN."}, "notes": ["The spectrum is that of independent particles, without local fields or spin–orbit coupling. The free electrons' damping isn't calculated, but taken as 0.1 eV. The transitions between bands are smeared by 0.1 eV, and their lifetimes, which would smooth peaks and dips, are left out.", "A reflectance is a flat surface's at normal incidence, and the colour is that of its mirror reflection in daylight. They and ε are means over polarisations. The film is free-standing and has that mean ε, and the sunlight is AM1.5G. The sphere is far smaller than the wavelength, and a value for a range is a mean over photon energy.", "r²SCAN puts the filled d bands of Cu too high, so any transitions from them begin too low, in a true metal by some tenths of an eV.", "The lowest plasmon is taken as the first energy at which ε₁ rises through zero with an ε₂ under 2, or under 5 if that zero is sharp. The strongest peak of energy loss can lie far higher. Over 8 eV ε₁ often grazes zero, so the plasmon can be many eV wide, and another zero could have counted. Its energy hasn't been tested against measurement."], "values": {"unscreened_plasma_energy_of_free_electrons_eV": 6.55, "least_unscreened_plasma_energy_over_polarisations_eV": 5.72, "polarisation_of_plasmon_and_onset": "in the direction in which the crystal conducts best", "lowest_plasmon_eV": 14.92, "interband_onset_eV": null, "reflectance_percent": {"450 nm": 54, "550 nm": 62, "633 nm": 68, "650 nm": 69}, "permittivity_at_633_nm": {"ε1": -11, "ε2": 13}, "interband_ε2": {"0.5 eV": 67, "0.75 eV": 41, "1 eV": 29, "1.25 eV": 28, "1.5 eV": 20, "2 eV": 13, "3 eV": 8.2, "5 eV": 7.1}, "plasmonic_quality_−ε1/ε2_at_633_nm": 0.84, "colour_CIELAB": {"L*": 83, "a*": 2, "b*": 7, "C*": 8}, "sunlight_absorbed_by_an_opaque_piece_percent": 29, "daylight_through_a_10_nm_film_percent": 32, "width_of_hyperbolic_range_eV": 0.0, "absorption_of_a_small_sphere_in_water_um2_per_um3": {"400 to 700 nm": 23, "700 to 1350 nm": 3.5}, "mean_interband_ε2_from_800_to_2500_nm": 34}, "structure": {"cell": {"a": 8.304, "b": 3.844, "c": 8.018, "beta": 105.49}, "sites": [["Pt", "2a", 0, 0, 0], ["Pt", "4i", 0.3304, 0, 0.422], ["Cu", "4i", 0.3361, 0, 0.7814], ["Zn", "4i", 0.0081, 0, 0.3368], ["Zn", "4i", 0.334, 0, 0.1063]], "relaxed_in": "r²SCAN", "starting_structure": "a calculated one from the Alexandria database"}, "ground_state": {"method": "r²SCAN", "program": "dft", "energy_above_hull_meV_per_atom": 61, "magnetic_order": "none"}, "notes_on_the_results": {"notes": ["The free electrons' plasma energy is 6.55 eV (7.4 at 16° from a, 6.4 along b and 5.7 at 31° from c). The plasmon is given for light polarised in the direction in which the crystal conducts best. That polarisation's ε₁ first rises through zero at 11.22 eV, but with an ε₂ of 2.5 that is too damped to count as a plasmon. With such a loss a zero counts only if its width is under a fifth of its energy, and this one's width is more than that energy. The lowest zero that is sharp, or has little loss, is the plasmon at 14.92 eV.", "For light polarised in the direction in which the crystal conducts best, the ε₂ of the transitions between bands is already over 1 at 0.3 eV, the lowest energy that is looked at, so no onset is given. A clear window, in which it stays under 1 just above the plasmon, is looked for only where the plasmon lies under 5 eV.", "At 633 nm, depending on the polarisation, the reflectance runs from 66 to 69%, a contrast of 4 points by the unrounded values.", "The absorption of a small sphere of it in water has no strong, clear peak between 0.5 and 5 eV, but rises to 65 μm² per μm³ by 5 eV. The sphere's plasmon needs ε₁ near −3.5 and a small ε₂.", "From 6.98 eV to 8 eV, the highest that is looked at, ε₁ is negative for one polarisation and positive for another. But to count as hyperbolic it has to be larger in size than ε₂ in both, and no such range is 0.05 eV wide. Within that stretch it comes nearest at 7.28 eV, where ε is −0.65 + 4.3i at 31° from a and 0.23 + 4.5i along b."]}, "run_times": {"this_property": ["r²SCAN single point with independent-particle optics (9 atoms, 576 k-points, 144-point k-mesh for the optics, 126 bands, k·p interpolation between the k-points): 46 s on 16 vCPUs (AMD EPYC)."]}}